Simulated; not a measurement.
{"formula": "Na2UPuS4", "space_group": "P2/m", "property": "magnetic ground state among collinear orders", "method": {"name": "r²SCAN", "program": "dft", "known_error": "On compounds of Ce, Yb and the actinides in our tests, it told rightly whether a magnet has a net moment or is an antiferromagnet in 29 of 41, and gave moments to 30 of 43 that have no magnetic order."}, "notes": ["The moments are spins alone, and a site's is that within a sphere whose radius is about 0.4 of its atom's shortest bond.", "A label such as S1 counts that element's sites, in the structure's order.", "The values with spin–orbit coupling rest on a further run, with no atom moved and the spins started along c. All the others leave it out. A small change in an actinide's spin doesn't show that the coupling matters little.", "The polarisation is averaged over about 0.1 eV.", "A partly filled 5f shell has several states in r²SCAN, and a calculation can end in one that is up to 0.1 eV per atom above the lowest, with another gap and another ranking of the magnetic orders.", "The moments on uranium and plutonium are the spins alone, without the orbital moment, which opposes the spin and is usually as large or larger. The real moments on uranium and plutonium, and their order, may be quite different, or they may vanish. With five 5f electrons plutonium's real moment is about 1 μB at most, and with six it is zero, so a larger spin here doesn't mean a larger real moment.", "r²SCAN can give a metal moments that are too large, or that the real one lacks, and can choose the wrong order."], "caution": "Some of these results are doubtful; see the notes after them.", "values": {"magnetic_order": "ferromagnetic", "kind_of_order_is_decided_in_this_method": false, "net_moment_μB_per_formula_unit": 8.0, "magnetisation_T": 0.49, "site_moments_μB": {"U": 2.47, "Pu": 4.86, "S1": -0.04, "S2": -0.05}, "spin_polarisation_at_fermi_level_percent": 100, "whole_band_gap_of_the_insulating_spin_eV": 3.44, "with_spin_orbit": {"sizes_of_spin_moments_μB": {"U": 2.32, "Pu": 4.67}, "net_spin_moment_μB_per_formula_unit": 7.73}, "without_it_on_the_same_k_points": {"sizes_of_spin_moments_μB": {"U": 2.47, "Pu": 4.86}, "net_spin_moment_μB_per_formula_unit": 8.0}, "list_of_orders": [{"order": "parallel spins", "energy_meV_per_magnetic_atom": 0}, {"order": "spins opposed in none of the U–U pairs at 4.07 Å, none of the Pu–Pu pairs at 4.07 Å, none of the Pu–U pairs at 4.08 Å, all at 7.04 Å and all of the U–U pairs at 7.05 Å", "energy_meV_per_magnetic_atom": 0.7}, {"order": "spins opposed in none of the U–U pairs at 4.07 Å, all of the Pu–Pu pairs at 4.07 Å, half of the Pu–U pairs at 4.08 Å, half at 7.04 Å and all of the U–U pairs at 7.05 Å", "energy_meV_per_magnetic_atom": 34}, {"order": "spins opposed in all of the U–U pairs at 4.07 Å, all of the Pu–Pu pairs at 4.07 Å, half of the Pu–U pairs at 4.08 Å, half at 7.04 Å and all of the U–U pairs at 7.05 Å", "energy_meV_per_magnetic_atom": 43}, {"order": "Pu opposed to U (spins opposed in none of the U–U pairs at 4.07 Å, none of the Pu–Pu pairs at 4.07 Å, all of the Pu–U pairs at 4.08 Å, all at 7.04 Å and none of the U–U pairs at 7.05 Å)", "energy_meV_per_magnetic_atom": 44}]}, "structure": {"cell": {"a": 7.08, "b": 4.068, "c": 7.047, "beta": 109.67}, "sites": [["Na", "1a", 0, 0, 0], ["Na", "1e", 0.5, 0.5, 0], ["U", "1f", 0, 0.5, 0.5], ["Pu", "1g", 0.5, 0, 0.5], ["S", "2m", 0.242, 0, 0.7333], ["S", "2n", 0.2542, 0.5, 0.2675]], "relaxed_in": "r²SCAN", "starting_structure": "a calculated one from the Alexandria database"}, "ground_state": {"method": "r²SCAN", "program": "dft", "energy_above_hull_meV_per_atom": 0}, "notes_on_the_results": {"notes": ["By their coarse meshes of k-points, the list's energies can be several meV off.", "The magnetic order is undecided, since the lowest states are too close to rank with confidence. One of them has opposed spins and no net moment, and the values are for another.", "This is the lowest state found from 12 collinear starts. The list's distances and energies, per U or Pu atom, are from rougher runs with fewer k-points, on the structure relaxed from parallel spins. With the full k-points, and relaxed only where that promised a gain, the best other state lies 0.7 meV per U or Pu atom higher. The list leaves out further states, from +35 up.", "It is a half-metal, with its gap in the minority spin. r²SCAN puts the filled 5f levels of uranium and plutonium too high and the empty ones too low, which can close a gap, and then makes its magnetic order and spin polarisation unreliable.", "Spin–orbit coupling takes the ground state's density of states at the Fermi level from 0.32 to 0.20 per eV per atom."]}}